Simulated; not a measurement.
{"formula": "NpCoGe2", "space_group": "Cmcm", "property": "Mössbauer parameters", "of": {"nucleus": "237Np"}, "method": {"name": "r²SCAN", "program": "dft", "known_error": "In our tests its isomer shifts missed 6 measured ones by 6 mm/s on average, of a range of 92."}, "notes": ["The parameters are for atoms at rest. They are calculated with harder PAW data than usual. Velocities are for the γ ray of 59.54 keV. The coupling is eQVzz, for the ground level's tabulated quadrupole moment Q of +3886 mb (Stone, IAEA, INDC(NDS)-0833, 2021).", "The isomer shift is against NpAl₂, from the density at the nucleus by a straight line that is fitted to the measured shifts of 6 sites. So few sites, of which only one is in a metal, make the known error itself unsure. The one of Np(VI) was missed by 16 mm/s when it was left out of the fit. We haven't compared this nucleus's calculated couplings with measured ones.", "Spin–orbit coupling is left out, which can move the gradients at and beside Np. In our tests it moved some heavy elements' by next to nothing, and Bi's in Bi₂Se₃ by over half.", "The gradients are those of the magnetic state, whose order, uneven filling of the orbitals or slight distortion can give a site a gradient or an asymmetry that the structure's symmetry forbids.", "The remaining notes are on the crystal's structure and ground state.", "A partly filled 5f shell has several states in r²SCAN, and a calculation can end in one that is up to 0.1 eV per atom above the lowest, with another gap and another ranking of the magnetic orders. In our tests, r²SCAN's volumes for metals with moments on uranium, plutonium or americium ran from 6% too small to 15% too large.", "The ground state's moments on neptunium are the spins alone, without the orbital moments that spin–orbit coupling brings. The real moments on neptunium, and their order, may be quite different, and in many such metals they vanish.", "DFT can miss strong correlation in the 5f bands of neptunium, so the real states at the Fermi level may be quite different.", "r²SCAN can give a metal moments that are too large, or that the real one lacks, and can choose the wrong order."], "caution": "The crystal's structure or ground state is in some doubt; see the notes after the results.", "values": {"sites": {"Np": {"isomer_shift_mm_per_s": 17, "quadrupole_coupling_mm_per_s": null}}}, "structure": {"cell": {"a": 4.099, "b": 16.67, "c": 4.169}, "sites": [["Np", "4c", 0, 0.1091, 0.25], ["Co", "4c", 0, 0.3202, 0.25], ["Ge", "4c", 0, 0.4565, 0.25], ["Ge", "4c", 0, 0.7491, 0.25]], "relaxed_in": "r²SCAN", "starting_structure": "a calculated one from the Open Quantum Materials Database"}, "ground_state": {"method": "r²SCAN", "program": "dft", "energy_above_hull_meV_per_atom": 0, "magnetic_order": "antiferromagnetic", "kind_of_order_is_decided_in_this_method": false}, "notes_on_the_results": {"notes": ["At Np the calculation gives a quadrupole coupling eQVzz of +21.10 mm/s, from Vzz = +10.8 along b and η = 0.67, with Vzz in 10²¹ V/m².", "No quadrupole coupling is given as a value, since the f shell may be partly filled, and this calculation can't be relied on for which of its orbitals are filled.", "No hyperfine field is given, since at Np it usually comes mostly from the 5f electrons' orbital moment, which needs spin–orbit coupling.", "The remaining notes are on the crystal's structure and ground state.", "Relaxing the crystal in its magnetic order failed or led to another order, so its structure is not its own minimum.", "Its orders lie further apart than couplings of spins could put them, mostly by their fillings of the 5f orbitals, so the order is in doubt."]}, "run_times": {"this_property": ["r²SCAN single point with electric field gradients, 2 runs (16 atoms, spin-polarised, 800 eV cutoff): 3.4 min (300 k-points) and 10 min (660 k-points) on 16 vCPUs (Intel Xeon)."]}}